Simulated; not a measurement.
{"formula": "BaRh6Ge3Si", "space_group": "P-6m2", "property": "electric field gradients and quadrupole couplings", "method": {"name": "r²SCAN", "program": "dft", "known_error": "In our tests on 74 crystals, 83 quadrupole couplings of various elements lay typically 10% from the measured ones, and within 25% four times in five, though small ones can be far off."}, "notes": ["The gradients are for atoms at rest. Vzz is the tensor's principal value of largest size. A coupling is the size of eQVzz/h, for the isotope's tabulated quadrupole moment Q (Stone, IAEA, INDC(NDS)-0833, 2021). A site's number counts its element's sites in the structure's order."], "caution": "Some of these results are doubtful; see the notes after them.", "values": {"sites": {"Ba": {"Vzz_1e21_V_per_m2": 0.96, "asymmetry": 0.0, "Vzz_axis": "along c", "isotope": "137Ba", "quadrupole_coupling_size_MHz": 5.47, "highest_NQR_line_MHz": 2.74}, "Rh1": {"Vzz_1e21_V_per_m2": 2.8, "asymmetry": 0.89}, "Rh2": {"Vzz_1e21_V_per_m2": -4.5, "asymmetry": 0.85}, "Ge": {"Vzz_1e21_V_per_m2": 8.24, "asymmetry": 0.04, "isotope": "73Ge", "quadrupole_coupling_size_MHz": 39.1, "highest_NQR_line_MHz": 6.51}, "Si": {"Vzz_1e21_V_per_m2": 0.69, "asymmetry": 0.0}}}, "structure": {"cell": {"a": 7.218, "c": 3.857}, "sites": [["Ba", "1a", 0, 0, 0], ["Rh", "3j", 0.5305, 0.4695, 0], ["Rh", "3k", 0.2065, 0.7935, 0.5], ["Ge", "3k", 0.7971, 0.2029, 0.5], ["Si", "1c", "1/3", "2/3", 0]], "relaxed_in": "r²SCAN", "starting_structure": "a guess, made by putting other elements into another crystal's structure, and relaxing or resizing it with learned potentials"}, "ground_state": {"method": "r²SCAN", "program": "dft", "energy_above_hull_meV_per_atom": 0, "magnetic_order": "none"}, "notes_on_the_results": {"notes": ["At Ba, a coarser mesh of k-points changes the gradient by 9%.", "At Rh1, Rh2, Ge and Si, a coarser mesh of k-points may change the gradient by up to a quarter, or by 0.04 × 10²¹ V/m² where it is small.", "Where the asymmetry is near 1, Vzz's sign and axis say little."]}, "run_times": {"this_property": ["r²SCAN single point with electric field gradients (11 atoms, 1,377 k-points): 16 s on 16 vCPUs (AMD EPYC).", "r²SCAN single point with electric field gradients (11 atoms, 637 k-points): 32 s on 4 vCPUs (AMD EPYC).", "Together these used 6.4 vCPU-minutes."]}}